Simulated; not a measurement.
{"formula": "NiTiF6", "space_group": "R-3", "property": "lattice thermal conductivity", "of": {"temperature_K": 600}, "method": {"name": "the phonons' Boltzmann equation with three-phonon, four-phonon and isotope scattering but none by spins, and wave-like tunnelling between branches, on forces from r²SCAN+U", "program": "The DFT code, phono3py 4.13 and FourPhonon 1.3, with our own scripts for the force constants", "known_error": "In our test of r²SCAN near 300 K on 7 crystals with such strongly damped phonons, it was typically a factor of 1.4 from the measured value, and mostly too low. None of those was a metal or a magnet, or held hydrogen."}, "notes": ["The crystal is taken as perfectly ordered, and any mixing of its elements on one kind of site, as in a solid solution, would usually lower the conductivity, and greatly if their masses differ widely.", "The conductivity is a mean over directions, for the perfect lattice as it is at 0 K, whether or not that survives to this temperature.", "The force constants were fitted to the forces in 84 randomly displaced supercells, with Born charges found by perturbation theory with PBEsol+U, on the crystal as relaxed in that, with a U of 6.2 eV on Ni.", "The strongest bonds set the cubic forces' share, which says little of a loosely held atom.", "The carriers' medians are weighted by the heat that each mode carries, and that of the free path needn't be the product of the other two. These medians follow whichever modes still carry the heat, so more scattering can raise them.", "Branches are counted from the lowest at each wavevector.", "The phonons' mesh has 1,089 wavevectors, and a listed mode's share of the heat is that of all its equivalent wavevectors together. The modes nearest Γ also stand for the longer waves that the mesh misses, so their shares, and those of the lowest frequencies, depend on the mesh. The four-phonon rates are sampled at random, so the lifetime and share of a mode that is scattered mostly that way can be far off.", "Tunnelling between branches is in the conductivity, and is left out of the shares of the heat and of the medians.", "The heat capacity and the diffusivity too are the vibrations' alone.", "Wavevectors q are in the reciprocal axes of the conventional cell.", "The remaining notes are on the crystal's structure and ground state.", "In our tests on five chlorides and bromides, the gap in r²SCAN with a U was up to 1.5 eV too narrow. We have tested no fluoride, whose gap may be several eV too narrow.", "r²SCAN+U can choose the wrong magnetic order, or give one to a crystal that really has none."], "caution": "Some of these results are doubtful; see the notes after them.", "structure": {"cell": {"a": 5.098, "c": 13.456}, "sites": [["Ni", "3a", 0, 0, 0], ["Ti", "3b", 0, 0, 0.5], ["F", "18f", 0.0115, 0.3948, 0.2472]], "relaxed_in": "r²SCAN+U (U = 2.4 eV on Ni and 1.4 eV on Ti)", "starting_structure": "a calculated one, made by putting other elements into a structure from the Materials Project or the Crystallography Open Database and relaxing it with the learned potential PET-OMat"}, "values": {"conductivity_W_per_m_K": 3.2, "conductivity_by_axis_W_per_m_K": {"a": 2.8, "b": 2.8, "c": 3.9}, "isotopically_pure_conductivity_W_per_m_K": 3.2, "conductivity_in_100_nm_grains_W_per_m_K": 2.9, "conductivity_by_axis_within_one_100_nm_grain_W_per_m_K": {"a": 2.6, "b": 2.6, "c": 3.5}, "frequency_below_which_heat_is_carried_in_100_nm_grains_cm-1": {"50%": 80, "90%": 302}, "percent_of_heat_by_the_lowest_three_branches_in_100_nm_grains": 74, "lattice_thermal_diffusivity_mm2_per_s": 1.0, "isochoric_heat_capacity_MJ_per_m3_K": 3.1, "heat_carriers": {"median_free_path_nm": 6.5, "median_speed_km_per_s": 2.9, "median_lifetime_ps": 2.1, "percent_of_heat_capacity_that_carries_half_the_heat": 2.3}, "frequency_below_which_heat_is_carried_cm-1": {"50%": 75, "90%": 276}, "percent_of_heat_by_frequency_cm-1": {"0 to 50": 30, "50 to 100": 40, "100 to 150": 10, "150 to 200": 5, "200 to 250": 3, "250 to 300": 2, "300 to 350": 4, "350 to 400": 1, "over 400": 4}, "percent_of_heat_by_branch": {"1": 34, "2": 28, "3": 14, "4": 1, "5": 1, "6": 2, "7 to 24": 18}, "modes_that_carry_the_most_heat": [{"branch": 1, "at": "q = (1/11, 0, 0)", "equivalent_wavevectors": 6, "frequency_cm-1": 19, "speed_km_per_s": 3.6, "lifetime_ps": 18, "percent_of_heat": 3.4}, {"branch": 2, "at": "q = (1/11, 0, 0)", "equivalent_wavevectors": 6, "frequency_cm-1": 23, "speed_km_per_s": 4.0, "lifetime_ps": 14, "percent_of_heat": 3.2}, {"branch": 2, "at": "q = (0, 1/11, 1/3)", "equivalent_wavevectors": 6, "frequency_cm-1": 31, "speed_km_per_s": 3.9, "lifetime_ps": 13, "percent_of_heat": 2.8}, {"branch": 3, "at": "q = (1/11, 0, 0)", "equivalent_wavevectors": 6, "frequency_cm-1": 31, "speed_km_per_s": 5.2, "lifetime_ps": 5.8, "percent_of_heat": 2.2}, {"branch": 1, "at": "q = (0, 1/11, 1/3)", "equivalent_wavevectors": 6, "frequency_cm-1": 27, "speed_km_per_s": 2.8, "lifetime_ps": 12, "percent_of_heat": 1.5}, {"branch": 3, "at": "q = (0, 0, 1/3)", "equivalent_wavevectors": 2, "frequency_cm-1": 41, "speed_km_per_s": 4.9, "lifetime_ps": 9.1, "percent_of_heat": 1.4}, {"branch": 1, "at": "q = (1/11, 0, 1/3)", "equivalent_wavevectors": 6, "frequency_cm-1": 25, "speed_km_per_s": 2.3, "lifetime_ps": 17, "percent_of_heat": 1.4}, {"branch": 2, "at": "q = (1/11, 1/11, 1/3)", "equivalent_wavevectors": 6, "frequency_cm-1": 41, "speed_km_per_s": 3.9, "lifetime_ps": 6.5, "percent_of_heat": 1.1}], "heat_capacity_weighted_anharmonic_linewidth_percent_of_frequency": 5.9, "cubic_forces_at_classical_thermal_displacements_percent_of_harmonic": 27, "four_phonon_percent_of_heat_carrying_phonons_scattering": 22, "tunnelling_percent_of_conductivity": 18}, "ground_state": {"method": "r²SCAN+U", "program": "dft", "energy_above_hull_meV_per_atom": 0, "magnetic_order": "antiferromagnetic"}, "notes_on_the_results": {"notes": ["The forces are those of the antiferromagnetic state that was calculated, at 0 K. Its spins then have less symmetry than the crystal, so the fit averages the force constants over their domains, and misses the harmonic forces by 0.3%. Heat that the spins carry is left out, and so is their scattering of phonons. That scattering would lower the lattice's part, above all where the spins are disordered. In our test at 300 K, MnF₂, MnO and MnTe, and NiO and Fe₂O₃ with a U, came out at 0.7 to 1.4 times their measured conductivities, but Cr₂O₃ at 3.4 times.", "The conductivity would be 25% higher without four-phonon scattering, and 1% lower in the relaxation-time approximation.", "Our own correction for the longest sound waves, which phono3py's mesh samples poorly, gives 7% of the conductivity.", "The grains' walls are taken to scatter every phonon. The conductivity in grains includes 0.58 W/(m K) of tunnelling, which was calculated again with the walls' scattering added to the modes' widths. The values by axis within one grain include tunnelling.", "Tunnelling isn't calculated again for the mean values without four-phonon scattering and with one isotope of each element, but is held at 0.58 W/(m K).", "By the fitted force constants, the lowest optical mode at Γ is 114 cm⁻¹, with 100% of its kinetic energy on F; and the lowest mode of the waves that double the cell, at q = (0, 1/2, 1), is 76 cm⁻¹, with 44% of its kinetic energy on F, 33% on Ni and 23% on Ti. A mode can be low because its atoms are heavy, so these shares needn't show which atom is held most loosely.", "At 600 K its phonons are strongly damped. Heat then also shifts their frequencies, which is left out, and can change the value by a third or more.", "A separate calculation of its harmonic spectrum, by frozen waves, found no imaginary mode at its own wavevectors."]}, "run_times": {"this_property": ["Drawing of randomly displaced supercells: 1 s on 4 vCPUs (AMD EPYC).", "r²SCAN+U single point, 88 runs (spin-polarised): from 8 s (48 atoms, 2×2×2 k-mesh) to 51 s (80 atoms, 2×2×2 k-mesh) on 16 vCPUs, summing to 40 min.", "PBEsol+U single point (16 atoms, 60 k-points, spin-polarised): 17 s on 4 vCPUs (AMD EPYC).", "PBEsol+U single point (16 atoms, 196 k-points, spin-polarised): 19 s on 16 vCPUs (AMD EPYC).", "PBEsol+U relaxation (16 atoms, 60 k-points, spin-polarised, 8 steps): 19 s on 16 vCPUs (AMD EPYC).", "PBEsol+U single point with band energies, 2 runs (16 atoms, 196 k-points, spin-polarised): 18 s (bands at 58 k-points) and 29 s (bands at 133 k-points) on 16 vCPUs (AMD EPYC).", "PBEsol+U DFPT permittivity and Born charges with their ground state (16 atoms, 60 k-points, further k-points of its own for the field's response, spin-polarised): 50 s on 16 vCPUs (AMD EPYC).", "phono3py and FourPhonon, phonon Boltzmann transport with three-phonon scattering and randomly sampled four-phonon processes, after a fit of force constants to given forces (8 atoms, 1,089 three-phonon q-points): 3.0 min on 16 vCPUs (AMD EPYC).", "Together these used 12 vCPU-hours."]}}